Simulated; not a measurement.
{"formula": "Ga4Sb3As", "space_group": "P-43m", "property": "relaxed structure and formation energy", "method": {"name": "r²SCAN+rVV10", "program": "dft", "known_error": "On compounds with a large volume per atom in our tests, it missed measured formation enthalpies by 0.06 eV per atom and volumes by 1.7% on average. Its competing phases and elements may have used one too. Put on one zero, their energies agreed within 0.13 meV per atom in nine of ten, but about one magnetic run in fifty ended in another state."}, "notes": ["A learned potential took the relaxation's first steps, and DFT finished it. No distortion of lower symmetry was looked for, except any that an order of spins or orbitals brings, so the crystal may be unstable against one.", "The values with spin–orbit coupling rest on a further run, with no atom moved. All the others leave it out.", "The hull is built from a list of measured and predicted phases of these elements, in the same method. Most of those were relaxed by a learned potential and then loosely by DFT, which in a few left the potential's cell as it was.", "Our list of phases has no other structure of this formula, so none was compared.", "With spin–orbit coupling a gap in r²SCAN+rVV10 is usually too narrow, so it needn't be nearer the real one than the gap without."], "caution": "Some of these results are doubtful; see the notes after them.", "values": {"formation_energy_eV_per_atom": -0.241, "energy_above_hull_meV_per_atom": 24, "cohesive_energy_eV_per_atom": 3.19, "band_gap_eV": 0.12, "gap_is_direct": false, "least_direct_gap_eV": 0.36, "density_g_per_cm3": 5.55, "volume_Å3_per_atom": 26.9, "magnetic_order": "none", "formation_energy_with_spin_orbit_eV_per_atom": -0.241, "band_gap_with_spin_orbit_eV": 0.0, "dimensions_of_bonding": 3, "is_polar": false, "nearest_neighbours_Å": {"Ga–As": 2.5, "Ga–Sb": 2.63}, "neighbours": {"Ga": "1 As at 2.50 Å and 3 Sb at 2.63 Å", "Sb": "4 Ga at 2.63 Å [tetrahedron]", "As": "4 Ga at 2.50 Å [AsGa₄ tetrahedron]"}, "lowest_mixture_of_other_formulas": [{"formula": "GaSb", "space_group": "F-43m", "share_of_atoms": 0.75, "formation_energy_eV_per_atom": -0.206, "structure_is_from": "the Materials Project"}, {"formula": "GaAs", "space_group": "F-43m", "share_of_atoms": 0.25, "formation_energy_eV_per_atom": -0.441, "structure_is_from": "the Materials Project"}], "energy_above_that_mixture_meV_per_atom": 24}, "measured": ["Measured on GaAs0.25Sb0.75 (alloy, F-43m): band gap 0.68 eV (polycrystal, 300 K, optical)."], "structure": {"cell": {"a": 5.993}, "sites": [["Ga", "4e", 0.241, 0.241, 0.241], ["Sb", "3c", 0, 0.5, 0.5], ["As", "1a", 0, 0, 0]], "relaxed_in": "r²SCAN+rVV10", "before_relaxation": {"source": "an ordered model of a disordered alloy, made by putting other elements into a structure from the Materials Project or the Crystallography Open Database and relaxing it with the learned potential PET-OMat", "space_group": "P-43m", "cell": {"a": 6.106}, "sites": [["Ga", "4e", 0.2411, 0.2411, 0.2411], ["Sb", "3c", 0, 0.5, 0.5], ["As", "1a", 0, 0, 0]]}}, "notes_on_the_results": {"notes": ["With a gap as narrow as this crystal's, r²SCAN+rVV10 can put the wrong valley lowest, as it does in Ge.", "The formation energy is relative to α-Ga, rhombohedral Sb and grey As.", "No moments survive from a start with parallel spins.", "The band gap is indirect, from Γ to R. The least direct gap lies at Γ.", "With spin–orbit coupling it has no gap, as the valence and conduction bands overlap by at least 0.07 eV.", "In r²SCAN+rVV10, a gap as narrow as this crystal's is often half the real one, or less."]}, "run_times": {"relaxation_and_ground_state": ["The learned potential PET-MAD, first guess at the structure, which DFT may not use (8 atoms): 13 s on 4 vCPUs (AMD EPYC).", "r²SCAN+rVV10 single point, 5 runs (8 atoms): from 6 s (54 k-points, light settings) to 11 s (54 k-points, spin-polarised) on 4 vCPUs (AMD EPYC), summing to 42 s.", "r²SCAN+rVV10 relaxation (8 atoms, 256 k-points, 5 steps): 9 s on 16 vCPUs (AMD EPYC).", "r²SCAN+rVV10 single point with band energies, 3 runs (8 atoms, 108 k-points): from 7 s (bands at 3 k-points) to 16 s (bands at 51 k-points) on 4 vCPUs (AMD EPYC), summing to 31 s.", "r²SCAN+rVV10+SOC single point with band energies (8 atoms, 54 k-points, bands at 8 k-points): 22 s on 4 vCPUs (AMD EPYC).", "Together these used 9.6 vCPU-minutes."]}}